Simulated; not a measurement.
{"formula": "LiVMoF6", "space_group": "P-31c", "property": "magnetic ground state among collinear orders", "method": {"name": "r²SCAN+U (U = 1 eV on V and 2.7 eV on Mo)", "program": "dft", "known_error": "On oxides and halides with a U in our tests, it told rightly whether a magnet has a net moment or is an antiferromagnet in 158 of 184, missed measured ordered moments by 0.3 μB on average, and gave an order to 10 of 11 that really have none. Its competing phases and elements may have used any of our builds. Put on one zero, their energies agreed within 0.13 meV per atom in nine of ten, but about one magnetic run in fifty ended in another state."}, "notes": ["The moments are spins alone, and a site's is that within a sphere whose radius is about 0.4 of its atom's shortest bond. That holds only a third to three quarters of a 4d or 5d ion's spin.", "The gap in r²SCAN+U may be too narrow, but a U on Mo or W can also open a gap in a crystal that is really a metal."], "caution": "Some of these results are doubtful; see the notes after them.", "structure": {"cell": {"a": 5.13, "c": 9.206}, "sites": [["Li", "2c", "1/3", "2/3", 0.25], ["V", "2d", "2/3", "1/3", 0.25], ["Mo", "2b", 0, 0, 0], ["F", "12i", 0.0101, 0.3375, 0.1292]], "relaxed_in": "r²SCAN+U (U = 1 eV on V and 2.7 eV on Mo)", "starting_structure": "a calculated one from the Alexandria database"}, "values": {"magnetic_order": "ferromagnetic", "kind_of_order_is_decided_in_this_method": true, "net_moment_μB_per_formula_unit": 6.0, "magnetisation_T": 0.67, "site_moments_μB": {"V": 2.27, "Mo": 1.81, "F": 0.03}, "list_of_orders": [{"order": "parallel spins", "energy_meV_per_magnetic_atom": 0}, {"order": "spins opposed in 1/3 of the Mo–V pairs at 3.75 Å, none of the Mo–Mo pairs at 4.60 Å and 2/3 of the V–V pairs at 5.47 Å", "energy_meV_per_magnetic_atom": 0.6}, {"order": "spins opposed in half of the Mo–V pairs at 3.75 Å, all of the Mo–Mo pairs at 4.60 Å and all of the V–V pairs at 5.47 Å", "energy_meV_per_magnetic_atom": 0.8}, {"order": "Mo opposed to V (spins opposed in all of the Mo–V pairs at 3.75 Å, none of the Mo–Mo pairs at 4.60 Å and none of the V–V pairs at 5.47 Å)", "energy_meV_per_magnetic_atom": 1.7}]}, "ground_state": {"method": "r²SCAN+U", "program": "dft", "energy_above_hull_meV_per_atom": 3}, "notes_on_the_results": {"notes": ["By their coarse meshes of k-points, the list's energies can be several meV off.", "The lowest calculated mixture of competing phases rests on the fitted energy of Mo, with which that metal's compounds are usually off by 0.1 eV for each of its atoms, and seldom by over 0.3. Alloys and other metal-rich compounds of Mo are left out in r²SCAN+U, and one of them might lower the mixture.", "This is the lowest state found from ten collinear starts. The list's distances and energies, per V or Mo atom, are from rougher runs with fewer k-points, on the structure relaxed from parallel spins. With the full k-points, and relaxed only where that promised a gain, the best other state lies 0.6 meV per V or Mo atom higher. The list leaves out further states, from +0.8 up."]}}